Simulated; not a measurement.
{"formula": "Cu2ZnSi", "space_group": "R-3m", "property": "Bader charges", "method": {"name": "r²SCAN, with Bader's analysis of the density", "program": "our DFT code", "known_error": "In our tests on over 100 crystals, our DFT code's and VASP's mean charges of an element differed by 0.01 e in the median, and by about 0.3 e at most, in perchlorates, where our DFT code's match a calculation with all the electrons."}, "notes": ["A Bader charge is not an oxidation state: in a salt it's usually smaller, and in an alloy it also counts how the atoms share the space.", "Our own script averages the atoms' charges, and gives any maximum of the density on a bond between two like atoms of a non-metal or metalloid to those atoms.", "Electrons between the atoms, as in an electride, count as an atom's unless the density has a maximum there."], "values": {"mean_charges_e": {"Cu": -0.08, "Zn": 0.1, "Si": 0.05}, "mean_basin_volumes_Å3": {"Cu": 12.0, "Zn": 12.8, "Si": 12.8}}, "structure": {"cell": {"a": 2.664, "c": 24.227}, "sites": [["Cu", "6c", 0, 0, 0.247], ["Zn", "3a", 0, 0, 0], ["Si", "3b", 0, 0, 0.5]], "relaxed_in": "r²SCAN", "starting_structure": "a calculated one from the Alexandria database"}, "ground_state": {"method": "r²SCAN", "program": "our DFT code", "energy_above_hull_meV_per_atom": 124, "magnetic_order": "none"}, "run_times": {"this_property": ["Our DFT code, r²SCAN single point with Bader charges (4 atoms, 5,292 k-points): 29 s on 4 vCPUs (AMD EPYC)."]}}